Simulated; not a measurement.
{"formula": "ScRu3Ga2", "space_group": "P-3m1", "property": "relaxed structure and formation energy", "method": {"name": "r²SCAN", "program": "dft", "known_error": "On alloys and other crystals with few anions or none in our tests, it missed measured formation enthalpies by 0.05 eV per atom and volumes by 1.5% on average. Its competing phases and elements may have used any of our builds. Put on one zero, their energies agreed within 0.13 meV per atom in nine of ten, but about one magnetic run in fifty ended in another state."}, "notes": ["A learned potential took the relaxation's first steps, and DFT finished it. No distortion of lower symmetry was looked for, except any that an order of spins or orbitals brings, so the crystal may be unstable against one.", "The hull is built from a list of measured and predicted phases of these elements, in the same method. Most of those were relaxed by a learned potential and then loosely by DFT, which in a few left the potential's cell as it was.", "In our tests the cohesive energies of 22 transition metals missed by 0.4 eV per atom on average, and a compound carries its elements' errors in proportion.", "The states at the Fermi level are averaged over about 0.1 eV.", "A label such as Ru1 counts that element's sites, in the structure's order.", "The formation energy is relative to hcp Sc (ferromagnetic in r²SCAN, unlike the real metal; the moments lower that metal by about 40 meV per Sc atom), hcp Ru and α-Ga."], "caution": "Some of these results are doubtful; see the notes after them.", "values": {"formation_energy_eV_per_atom": -0.488, "energy_above_hull_meV_per_atom": 0, "cohesive_energy_eV_per_atom": 5.25, "band_gap_eV": 0.0, "states_at_fermi_level_per_eV_per_atom": 0.69, "unenhanced_sommerfeld_coefficient_mJ_per_K2_per_mol_of_atoms": 1.64, "density_g_per_cm3": 9.41, "volume_Å3_per_atom": 14.34, "magnetic_order": "none", "dimensions_of_bonding": 3, "is_polar": false, "nearest_neighbours_Å": {"Ru–Ga": 2.59, "Sc–Ru": 2.62}, "neighbours": {"Sc": "8 Ru (2 at 2.62 and 6 at 2.71 Å) and 6 Ga at 3.00 Å", "Ru1": "2 Sc at 2.62 Å, 6 Ga at 2.70 Å and 6 Ru at 2.98 Å", "Ru2": "5 Ga (3 at 2.59, 1 at 2.60 and 1 at 2.64 Å), 3 Sc at 2.71 Å and 3 Ru at 2.98 Å", "Ga": "8 Ru at 2.59 to 2.70 Å and 3 Sc at 3.00 Å"}, "shortest_distances_of_other_pairs_Å": {"Ga–Ga": 3.2}, "lowest_mixture_of_other_formulas": [{"formula": "ScRu6Ga5", "space_group": "Immm", "share_of_atoms": 0.5, "formation_energy_eV_per_atom": -0.425, "structure_is_by_analogy": true}, {"formula": "ScRu2Ga", "space_group": "P4/mmm", "share_of_atoms": 0.5, "formation_energy_eV_per_atom": -0.513, "structure_is_from": "OQMD"}], "energy_above_that_mixture_meV_per_atom": -19}, "structure": {"cell": {"a": 4.356, "c": 5.237}, "sites": [["Sc", "1a", 0, 0, 0], ["Ru", "1b", 0, 0, 0.5], ["Ru", "2d", "1/3", "2/3", 0.1937], ["Ga", "2d", "1/3", "2/3", 0.6893]], "relaxed_in": "r²SCAN", "before_relaxation": {"source": "a guess, made by putting other elements into another crystal's structure, and relaxing or resizing it with learned potentials", "space_group": "P-3m1", "cell": {"a": 4.349, "c": 5.266}, "sites": [["Sc", "1a", 0, 0, 0], ["Ru", "1b", 0, 0, 0.5], ["Ru", "2d", "1/3", "2/3", 0.1899], ["Ga", "2d", "1/3", "2/3", 0.6834]]}}, "notes_on_the_results": {"notes": ["Learned potentials relaxed some other structures of this formula and put them higher, and DFT didn't calculate them, so one may still be lower. The nearest is in space group Cmmm, and is estimated to lie about 10 meV per atom higher.", "The relaxed crystal is itself among the listed phases, one built by analogy with a form of HfRu₃Ga₂.", "No lower state came from starting with parallel or opposed spins."]}, "run_times": {"relaxation_and_ground_state": ["The learned potential PET-MAD, first guess at the structure, which DFT may not use (6 atoms): 11 s on 4 vCPUs (AMD EPYC).", "r²SCAN single point, 9 runs: from 6 s (6 atoms, 448 k-points, light settings) to 23 s (12 atoms, 243 k-points, spin-polarised, light settings) on 4 vCPUs (AMD EPYC), summing to 96 s.", "r²SCAN single point, 2 runs (12 atoms, spin-polarised, light settings): 13 s (224 k-points) and 15 s (256 k-points) on 16 vCPUs (AMD EPYC).", "r²SCAN relaxation (6 atoms, 525 k-points, 5 steps): 12 s on 4 vCPUs (AMD EPYC).", "r²SCAN single point with band energies (6 atoms, 486 k-points, bands at 250 k-points): 10 s on 4 vCPUs (AMD EPYC).", "Together these used 16 vCPU-minutes."]}}